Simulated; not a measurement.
{"material": "LaH₂ on diamond(001)", "family": "contacts to diamond", "design": {"semiconductor": "diamond", "face": "(001)", "contact": "LaH2", "termination": null}, "name": "LaH₂ on diamond(001)", "semiconductor": "diamond", "semiconductor_face": "(001)", "contact": "LaH2", "contact_structure": "relaxed from COD 1538926", "contact_space_group": "Fm-3m", "spin": "none, so any magnetic order is left out", "terminating_element": null, "segregated_element": null, "method": "Periodic cells of alternating semiconductor and contact, each with two interfaces and its own orientation of the contact, which takes the strain. The learned potential PET-MAD chose each cell's endings and arrangement. Our DFT code then relaxed all but the semiconductor's middle in r²SCAN (PAW, 480 eV). A barrier joins r²SCAN's Fermi level to the bulk's HSE06 band edges through the electrostatic potential in that middle, with spin–orbit coupling in the valence edge. It and the interface energy are means of the cell's two interfaces. The interface energy is against the bulk semiconductor and the strained contact, whose strain energy is the learned potential's, at the chemical potentials given, which are in the middle of any range that is left free, and against the pure element for any added atoms. That with no reservoir has each cell at the potentials that favour it least, of those that the two crystals allow. A relaxation has settled once its forces are under 0.12 eV/Å and the next step promises under 0.03 eV, or once they are under 0.35 eV/Å and two steps have gained under 0.03 eV.", "check_against_measurements": {"summary": "This method failed its comparison with measurements on such contacts. Against published hole barriers of 38 contacts on bare or terminated diamond, it was 0.62 eV off (root mean square), and 0.31 eV too high on average. The difference between two contacts or terminations was 0.66 eV off, which ties with the 0.67 eV of predicting none. Compounds and interface energies are unchecked. That comparison came before terminated faces were made to keep their order, and a rerun of most of those cases was no better. The calculated gap is 5.30 eV, against a measured 5.47 (as quoted by Baumann and Nemanich, Journal of Applied Physics 83, 2072, 1998). So these values are this method's, and aren't known to be a real contact's.", "properties": {}}, "notes": ["with one cell, the barrier is that of the arrangement found, and another search could give a different one", "every interface is clean and at 0 K; the search lets the outer 3 to 4 Å of each crystal mix, which for a reactive metal can take up most or all of the contact, as that may be only 11 Å thick", "the search is short and can miss the lowest arrangement, and the barriers have no image lowering or band bending", "the k-mesh is shifted to leave out the zone's centre, so states at a band's very edge aren't sampled; a negative barrier means that the Fermi level lies in the band, and its size is rough", "VASP supplied the band edges' small steps from the k-mesh to the true extrema, and the spin–orbit shift"], "electron_barrier_eV": 4.16, "hole_barrier_eV": 1.14, "hse06_band_gap_eV": 5.3, "interface_energy_J_per_m2": 3.26, "interface_energy_with_no_reservoir_J_per_m2": 4.11, "values_are": "means over the cells", "cells_without_a_result": 0, "barrier_standard_error_eV": 0.14, "barrier_standard_error_is": "from the 0.14 eV by which such a contact's cells usually scatter", "chemical_potentials_against_the_elements_eV": {"C": 0.0, "La": -1.11, "H": -0.56}, "cells": [{"contact_face": "(100)", "contact_strains_percent": [-0.6, -0.6], "area_angstrom2": 31.7, "formula": "C100H22La8", "electron_barrier_eV": 4.16, "hole_barrier_eV": 1.14, "interface_energy_J_per_m2": 3.26, "k_mesh": [6, 6, 1], "largest_force_eV_per_angstrom": 0.349, "relaxation_settled": true, "thickest_mixed_layer_angstrom": 0.0, "contact_atoms": 30, "contact_atoms_over_3.6_angstrom_from_the_semiconductors": 16, "structure_from_the_learned_potential": {"lattice_angstrom": [[2.518, 5.035, 0.0], [-5.035, 2.518, 0.0], [0.876, 1.169, 30.099]], "species": ["H", "H", "H", "H", "H", "La", "La", "H", "H", "H", "H", "C", "C", "C", "C", "C", "C", "C", "C", "C", "C", "C", "C", "C", "C", "C", "C", "C", "C", "C", "C", "C", "C", "C", "C", "C", "C", "C", "C", "C", "C", "C", "C", "C", "C", "C", "C", "C", "C", "C", "C", "C", "C", "C", "C", "C", "C", "C", "C", "C", "C", "C", "C", "C", "C", "C", "C", "C", "C", "C", "C", "C", "C", "C", "C", "C", "C", "C", "C", "C", "C", "C", "C", "C", "C", "C", "C", "C", "C", "C", "C", "C", "C", "C", "C", "C", "C", "C", "C", "C", "C", "C", "C", "C", "C", "C", "C", "C", "C", "C", "C", "H", "H", "H", "H", "La", "La", "H", "H", "H", "H", "H", "La", "La", "H", "H", "H", "H", "La", "La"], "cartesian_positions_angstrom": [[-0.975, 6.373, -11.861], [-2.396, 3.722, -11.819], [1.343, 5.141, -11.778], [0.099, 2.54, -11.757], [-2.67, 5.813, -10.657], [-0.633, 4.481, -10.44], [-4.253, 3.087, -10.444], [-1.268, 2.465, -8.948], [1.303, 5.031, -8.924], [1.252, 2.572, -8.897], [-1.303, 5.977, -8.6], [-1.246, 5.0, -8.057], [-3.772, 2.955, -7.965], [-1.262, 2.076, -7.915], [-3.776, 4.575, -7.915], [1.256, 5.488, -7.902], [-2.487, 4.97, -7.164], [-0.022, 5.078, -7.152], [-2.53, 2.518, -7.132], [0.011, 0.094, -7.122], [0.002, 2.425, -7.11], [-2.533, 6.302, -6.294], [0.019, 3.766, -6.284], [-2.45, 3.762, -6.21], [-0.069, 6.305, -6.202], [-0.001, 1.261, -6.134], [1.262, 3.777, -5.377], [-1.29, 6.294, -5.342], [-1.232, 3.773, -5.341], [-1.278, 1.264, -5.31], [-3.758, 3.776, -5.314], [1.248, 5.032, -4.454], [-3.765, 5.042, -4.453], [-1.259, 5.033, -4.452], [-3.778, 2.518, -4.444], [-1.257, 2.521, -4.44], [0.0, 5.036, -3.561], [-2.518, 2.518, -3.561], [-2.518, 5.036, -3.561], [0.0, 0.0, -3.561], [0.0, 2.518, -3.561], [0.0, 6.294, -2.67], [-2.518, 3.777, -2.67], [-2.518, 6.294, -2.67], [0.0, 1.259, -2.67], [0.0, 3.777, -2.67], [1.259, 3.777, -1.78], [-1.259, 1.259, -1.78], [-1.259, 3.777, -1.78], [-1.259, 6.294, -1.78], [-3.777, 3.777, -1.78], [1.259, 5.036, -0.89], [-1.259, 2.518, -0.89], [-1.259, 5.036, -0.89], [-3.777, 2.518, -0.89], [1.259, 2.518, -0.89], [-2.518, 5.036, 0.0], [0.0, 0.0, 0.0], [0.0, 2.518, 0.0], [0.0, 5.036, 0.0], [-2.518, 2.518, 0.0], [-2.518, 6.294, 0.89], [0.0, 1.259, 0.89], [0.0, 3.777, 0.89], [-2.518, 1.259, 0.89], [-2.518, 3.777, 0.89], [-1.259, 3.777, 1.78], [-1.259, 6.294, 1.78], [-3.777, 3.777, 1.78], [1.259, 3.777, 1.78], [-1.259, 1.259, 1.78], [-1.259, 5.036, 2.67], [-3.777, 2.518, 2.67], [1.259, 2.518, 2.67], [1.259, 5.036, 2.67], [-1.259, 2.518, 2.67], [0.0, 2.518, 3.561], [0.0, 5.036, 3.561], [-2.518, 2.518, 3.561], [-2.518, 5.036, 3.561], [0.0, 0.0, 3.561], [-2.517, 3.777, 4.442], [-2.521, 1.258, 4.448], [-0.006, 1.258, 4.447], [-2.511, 6.296, 4.448], [0.008, 3.777, 4.45], [-3.781, 3.771, 5.324], [-1.255, 3.774, 5.327], [-1.257, 6.292, 5.342], [-1.273, 1.254, 5.338], [1.276, 3.779, 5.343], [-1.283, 2.518, 6.203], [-3.755, 5.026, 6.198], [-3.81, 2.519, 6.23], [-1.232, 5.029, 6.233], [1.26, 5.038, 6.261], [0.0, 2.514, 7.022], [-2.592, 2.53, 7.099], [-2.451, 5.023, 7.096], [-0.024, 0.002, 7.178], [0.02, 5.026, 7.178], [0.002, 1.349, 7.996], [-0.011, 3.684, 8.008], [-2.499, 3.773, 8.019], [-2.494, 6.245, 8.049], [-2.55, 1.32, 8.05], [1.259, 3.321, 8.792], [-3.767, 4.215, 8.798], [-1.26, 1.714, 8.8], [-1.258, 3.335, 8.852], [-1.268, 6.338, 8.948], [-1.219, 5.361, 9.494], [-1.253, 1.202, 9.784], [1.216, 3.777, 9.815], [-3.766, 3.822, 9.828], [-0.825, 3.224, 11.348], [-1.895, 6.863, 11.339], [0.126, 5.534, 11.551], [-0.129, 1.251, 12.647], [1.146, 3.686, 12.663], [-2.669, 2.591, 12.721], [-1.571, 4.973, 12.766], [0.439, 5.629, 14.005], [-3.363, 4.376, 14.146], [-2.755, 2.432, 15.499], [1.072, 3.792, 15.492], [-0.233, 1.174, 15.503], [-1.436, 5.05, 15.496], [-0.824, 3.103, 16.851], [-2.109, 6.886, 16.988]]}, "structure_relaxed_in_r2scan": {"lattice_angstrom": [[2.518, 5.035, 0.0], [-5.035, 2.518, 0.0], [0.883, 1.322, 30.116]], "species": ["H", "H", "H", "H", "H", "La", "La", "H", "H", "H", "H", "C", "C", "C", "C", "C", "C", "C", "C", "C", "C", "C", "C", "C", "C", "C", "C", "C", "C", "C", "C", "C", "C", "C", "C", "C", "C", "C", "C", "C", "C", "C", "C", "C", "C", "C", "C", "C", "C", "C", "C", "C", "C", "C", "C", "C", "C", "C", "C", "C", "C", "C", "C", "C", "C", "C", "C", "C", "C", "C", "C", "C", "C", "C", "C", "C", "C", "C", "C", "C", "C", "C", "C", "C", "C", "C", "C", "C", "C", "C", "C", "C", "C", "C", "C", "C", "C", "C", "C", "C", "C", "C", "C", "C", "C", "C", "C", "C", "C", "C", "C", "H", "H", "H", "H", "La", "La", "H", "H", "H", "H", "H", "La", "La", "H", "H", "H", "H", "La", "La"], "cartesian_positions_angstrom": [[-0.962, 6.26, -11.808], [-2.326, 3.625, -11.79], [1.354, 5.074, -11.694], [0.074, 2.433, -11.655], [-2.753, 5.658, -10.644], [-0.574, 4.385, -10.454], [-4.201, 3.016, -10.462], [-1.254, 2.422, -8.968], [1.316, 5.042, -8.927], [1.243, 2.559, -8.913], [-1.289, 5.955, -8.644], [-1.254, 4.99, -8.067], [-3.77, 2.948, -7.973], [-1.259, 2.072, -7.922], [-3.777, 4.587, -7.915], [1.257, 5.476, -7.91], [-2.49, 4.977, -7.166], [-0.027, 5.076, -7.159], [-2.523, 2.515, -7.135], [0.01, 0.094, -7.12], [0.002, 2.427, -7.111], [-2.534, 6.303, -6.302], [0.016, 3.767, -6.289], [-2.451, 3.76, -6.218], [-0.068, 6.304, -6.208], [-0.002, 1.258, -6.137], [1.262, 3.776, -5.381], [-1.293, 6.296, -5.347], [-1.231, 3.775, -5.344], [-1.279, 1.265, -5.312], [-3.755, 3.773, -5.318], [1.248, 5.033, -4.458], [-3.766, 5.038, -4.457], [-1.257, 5.036, -4.456], [-3.779, 2.516, -4.446], [-1.258, 2.522, -4.444], [0.0, 5.036, -3.561], [-2.518, 2.518, -3.561], [-2.518, 5.036, -3.561], [0.0, 0.0, -3.561], [0.0, 2.518, -3.561], [0.0, 6.294, -2.67], [-2.518, 3.777, -2.67], [-2.518, 6.294, -2.67], [0.0, 1.259, -2.67], [0.0, 3.777, -2.67], [1.259, 3.777, -1.78], [-1.259, 1.259, -1.78], [-1.259, 3.777, -1.78], [-1.259, 6.294, -1.78], [-3.777, 3.777, -1.78], [1.259, 5.036, -0.89], [-1.259, 2.518, -0.89], [-1.259, 5.036, -0.89], [-3.777, 2.518, -0.89], [1.259, 2.518, -0.89], [-2.518, 5.036, 0.0], [0.0, 0.0, 0.0], [0.0, 2.518, 0.0], [0.0, 5.036, 0.0], [-2.518, 2.518, 0.0], [-2.518, 6.294, 0.89], [0.0, 1.259, 0.89], [0.0, 3.777, 0.89], [-2.518, 1.259, 0.89], [-2.518, 3.777, 0.89], [-1.259, 3.777, 1.78], [-1.259, 6.294, 1.78], [-3.777, 3.777, 1.78], [1.259, 3.777, 1.78], [-1.259, 1.259, 1.78], [-1.259, 5.036, 2.67], [-3.777, 2.518, 2.67], [1.259, 2.518, 2.67], [1.259, 5.036, 2.67], [-1.259, 2.518, 2.67], [0.0, 2.518, 3.561], [0.0, 5.036, 3.561], [-2.518, 2.518, 3.561], [-2.518, 5.036, 3.561], [0.0, 0.0, 3.561], [-2.52, 3.777, 4.445], [-2.523, 1.257, 4.451], [-0.002, 1.258, 4.451], [-2.512, 6.295, 4.453], [0.004, 3.777, 4.45], [-3.778, 3.772, 5.336], [-1.257, 3.774, 5.332], [-1.257, 6.294, 5.351], [-1.272, 1.257, 5.344], [1.272, 3.776, 5.347], [-1.286, 2.521, 6.207], [-3.759, 5.028, 6.207], [-3.813, 2.52, 6.239], [-1.229, 5.029, 6.235], [1.251, 5.035, 6.267], [-0.005, 2.513, 7.026], [-2.589, 2.527, 7.106], [-2.451, 5.022, 7.098], [-0.026, 0.003, 7.182], [0.012, 5.03, 7.189], [-0.002, 1.344, 8.002], [-0.012, 3.681, 8.006], [-2.51, 3.774, 8.021], [-2.494, 6.248, 8.053], [-2.55, 1.314, 8.061], [1.256, 3.328, 8.799], [-3.774, 4.214, 8.81], [-1.259, 1.702, 8.803], [-1.266, 3.339, 8.861], [-1.268, 6.336, 8.959], [-1.231, 5.369, 9.531], [-1.244, 1.209, 9.799], [1.193, 3.765, 9.815], [-3.784, 3.862, 9.855], [-0.847, 3.256, 11.352], [-1.957, 6.924, 11.349], [0.224, 5.648, 11.533], [-0.089, 1.32, 12.548], [1.151, 3.708, 12.586], [-2.72, 2.64, 12.682], [-1.573, 5.046, 12.699], [0.446, 5.677, 14.092], [-3.352, 4.432, 14.165], [-2.723, 2.511, 15.506], [1.076, 3.82, 15.504], [-0.209, 1.242, 15.505], [-1.442, 5.066, 15.503], [-0.814, 3.15, 16.844], [-2.095, 6.94, 16.914]]}}], "notes_on_the_results": {"notes": ["the search could add or remove atoms at the chemical potentials given, as if from a reservoir, and the interface energy includes what that gained; had the two crystals been their only source, with pure elements left over, the same cells would give 4.11 J/m², or less if those elements reacted in turn"]}, "run_times": ["structure search with the learned potential PET-MAD (130 atoms): 1,108 s on 16 vCPUs (AMD EPYC).", "r²SCAN relaxation in our DFT code (130 atoms): 72 s on 16 vCPUs (AMD EPYC).", "r²SCAN single point in our DFT code (130 atoms): 170 s on 16 vCPUs (AMD EPYC)."]}